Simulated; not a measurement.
{"formula": "Sr2ZnAl2", "space_group": "C2/m", "property": "plasma frequency and Fermi velocity", "method": {"name": "r²SCAN", "program": "The DFT code and BoltzTraP2 26.3.1", "known_error": "In our tests on 28 metals, its plasma frequencies missed the measured ones by 13% in the median and were mostly too high, most of all in the magnets Fe and FeSn, at 1.7 and 2.6 times the measured."}, "notes": ["BoltzTraP2 interpolated the bands from 1667 irreducible k-points. The sums over the Fermi surface are at 300 K, without spin–orbit coupling. The plasma frequency is Drude's, unscreened. All electrons are taken to have one mean free path λ, which isn't calculated. Correlations that make electrons heavier are left out."], "structure": {"cell": {"a": 11.146, "b": 4.85, "c": 11.537, "beta": 117.79}, "sites": [["Sr", "4i", 0.0892, 0, 0.3873], ["Sr", "4i", 0.3167, 0, 0.8338], ["Zn", "4i", 0.3719, 0, 0.1466], ["Al", "4i", 0.0881, 0, 0.9469], ["Al", "4i", 0.3911, 0, 0.3861]], "relaxed_in": "r²SCAN", "starting_structure": "a calculated one from the Alexandria database"}, "values": {"plasma_frequency_eV": 2.79, "rms_fermi_velocity_1e5_m_per_s": 3.79, "resistivity_times_mean_free_path_1e-16_ohm_m2": 26.1, "lowest_plasma_frequency_eV": 2.31, "highest_plasma_frequency_eV": 3.31, "resistivity_times_mean_free_path_along_best_axis_1e-16_ohm_m2": 18.8, "resistivity_times_mean_free_path_along_worst_axis_1e-16_ohm_m2": 37.4}, "ground_state": {"method": "r²SCAN", "program": "dft", "energy_above_hull_meV_per_atom": 51, "magnetic_order": "none"}, "notes_on_the_results": {"notes": ["The plasma frequency is 3.31 eV along b, 2.65 at 3° from c and 2.31 at 3° from the normal to the bc plane, with a root mean square of 2.79. On their own k-mesh, these sums have 0.57 states per eV and atom at the Fermi level.", "The resistivity times λ is 18.8 × 10⁻¹⁶ Ω m² along b, 28.7 at 3° from c and 37.4 at 3° from the normal to the bc plane, with a harmonic mean of 26.1."]}, "run_times": {"this_property": ["r²SCAN single point with band energies, 7 runs (10 atoms, 192 k-points): from 6 s (bands at 242 k-points) to 43 s (bands at 1,667 k-points) on 16 vCPUs (AMD EPYC), summing to 1.9 min.", "BoltzTraP2, band interpolation and Boltzmann transport, 4 runs (10 atoms): from 2 s (5 bands, 82 irreducible k-points) to 11 s (6 bands, 1,667 irreducible k-points) on 4 vCPUs (AMD EPYC), summing to 19 s.", "Together these used 32 vCPU-minutes."]}}